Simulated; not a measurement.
{"formula": "CaYPdAg", "space_group": "F-43m", "property": "plasma frequency and Fermi velocity", "method": {"name": "r²SCAN", "program": "The DFT code and BoltzTraP2 26.3.1", "known_error": "In our tests on 28 metals, its plasma frequencies missed the measured ones by 13% in the median and were mostly too high, most of all in the magnets Fe and FeSn, at 1.7 and 2.6 times the measured."}, "notes": ["BoltzTraP2 interpolated the bands from 195 irreducible k-points. The sums over the Fermi surface are at 300 K, without spin–orbit coupling. The plasma frequency is Drude's, unscreened. All electrons are taken to have one mean free path λ, which isn't calculated. Correlations that make electrons heavier are left out."], "values": {"plasma_frequency_eV": 5.85, "rms_fermi_velocity_1e5_m_per_s": 6.93, "resistivity_times_mean_free_path_1e-16_ohm_m2": 10.2}, "structure": {"cell": {"a": 7.121}, "sites": [["Ca", "4a", 0, 0, 0], ["Y", "4b", 0.5, 0.5, 0.5], ["Pd", "4c", 0.25, 0.25, 0.25], ["Ag", "4d", 0.75, 0.75, 0.75]], "relaxed_in": "r²SCAN", "starting_structure": "a calculated one from the Alexandria database"}, "ground_state": {"method": "r²SCAN", "program": "dft", "energy_above_hull_meV_per_atom": 94, "magnetic_order": "none"}, "notes_on_the_results": {"notes": ["On their own k-mesh, these sums have 0.62 states per eV and atom at the Fermi level."]}, "run_times": {"this_property": ["r²SCAN single point with band energies, 5 runs (4 atoms, 8×8×8 k-mesh): from 6 s (bands at 35 k-points) to 14 s (bands at 320 k-points) on 4 vCPUs, summing to 50 s.", "BoltzTraP2, band interpolation and Boltzmann transport, 3 runs (4 atoms, 3 bands): from 9 s (35 irreducible k-points) to 9 s (195 irreducible k-points) on 4 vCPUs (AMD EPYC), summing to 27 s.", "Together these used 5.1 vCPU-minutes."]}}